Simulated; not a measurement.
{"formula": "Cu3NiO6", "space_group": "Cmmm", "property": "electric field gradients and quadrupole couplings", "method": {"name": "r²SCAN+U (U = 2.4 eV on Ni)", "program": "our DFT code", "known_error": "In our tests on 74 crystals, none a known magnet or with a U, 83 quadrupole couplings lay typically 10% from the measured ones, but small ones can be far off, and in four salts with nearly degenerate d orbitals Fe's Mössbauer splittings were mostly 1.6 to 3 times too large."}, "notes": ["The gradients are for atoms at rest. Vzz is the tensor's principal value of largest size. A coupling is the size of eQVzz/h, for the isotope's tabulated quadrupole moment Q (Stone, IAEA, INDC(NDS)-0833, 2021). A site's number counts its element's sites in the structure's order.", "The gradient at Ni is less sure than the known error says. In our repeats of gradients over 0.3 × 10²¹ V/m² that passed our other checks, our DFT code's and VASP's sizes differed by over a quarter at 17 of 48 sites of Ni and 12 of 44 of Ir, against 4% of all others.", "The gradients are those of the magnetic state, whose order, uneven filling of the orbitals or slight distortion can give a site a gradient or an asymmetry that the structure's symmetry forbids. Where it makes a site's atoms differ, the largest is given. An NQR line leaves out the hyperfine field of that order, which would split it.", "The remaining notes are on the crystal's structure and ground state.", "r²SCAN+U can choose the wrong magnetic order, or give one to a crystal that really has none."], "caution": "Some of these results are doubtful; see the notes after them.", "structure": {"cell": {"a": 7.055, "b": 9.473, "c": 2.922}, "sites": [["Cu", "2a", 0, 0, 0], ["Cu", "4f", 0.25, 0.25, 0.5], ["Ni", "2b", 0.5, 0, 0], ["O", "4j", 0, 0.3648, 0.5], ["O", "8p", 0.1876, 0.1286, 0]], "relaxed_in": "r²SCAN+U (U = 2.4 eV on Ni)", "starting_structure": "a calculated one from the Alexandria database"}, "values": {"sites": {"Cu1": {"Vzz_1e21_V_per_m2": -3.27, "asymmetry": 0.13, "Vzz_axis": "along c", "isotope": "63Cu", "quadrupole_coupling_size_MHz": 17.4, "highest_NQR_line_MHz": 8.73}, "Cu2": {"Vzz_1e21_V_per_m2": -2.03, "asymmetry": 0.2, "Vzz_axis": "at 75° to its shortest bond (to O)", "isotope": "63Cu", "quadrupole_coupling_size_MHz": 10.8, "highest_NQR_line_MHz": 5.44}, "Ni": {"Vzz_1e21_V_per_m2": 9.39, "asymmetry": 0.25, "isotope": "61Ni", "quadrupole_coupling_size_MHz": 36.8, "highest_NQR_line_MHz": 18.6}, "O1": {"Vzz_1e21_V_per_m2": 1.62, "asymmetry": 0.39, "isotope": "17O", "quadrupole_coupling_size_MHz": 1.0, "highest_NQR_line_MHz": 0.293}, "O2": {"Vzz_1e21_V_per_m2": -10.2, "asymmetry": 0.44, "isotope": "17O", "quadrupole_coupling_size_MHz": 6.3, "highest_NQR_line_MHz": 1.83}}}, "ground_state": {"method": "r²SCAN+U", "program": "our DFT code", "energy_above_hull_meV_per_atom": 88, "magnetic_order": "ferrimagnetic"}, "notes_on_the_results": {"notes": ["By Löwdin's projections, Cu1's d orbitals hold 9.15 electrons, and dxy + dx²−y² − (dxz + dyz)/2 − dz² is −0.61, with z along the axis of Vzz; Cu2's d orbitals hold 9.03 electrons, and dxy + dx²−y² − (dxz + dyz)/2 − dz² is −0.10, with z along the axis of Vzz. These counts move charge from anions to cations, so they compare only between sites with like neighbours, and to about 0.03 electron. A positive imbalance makes Vzz more positive, but uneven p orbitals, which aren't counted, often outweigh it.", "At Ni, O1 and O2, a coarser mesh of k-points may change the gradient by up to a quarter, or by 0.04 × 10²¹ V/m² where it is small.", "The remaining notes are on the crystal's structure and ground state.", "The electrons with a U may settle in several states, and this is the lowest that a search found in this cell.", "The crystal comes out as a metal with its U, which suits insulators: a U favours moments, and an order of charges or orbitals that would open a gap can be missed."]}, "run_times": {"this_property": ["Our DFT code, r²SCAN+U single point with electric field gradients, 2 runs (10 atoms, spin-polarised): 53 s (1,782 k-points) and 98 s (3,840 k-points) on 16 vCPUs (AMD EPYC).", "Our DFT code, r²SCAN+U single point (10 atoms, 882 k-points, spin-polarised): 37 s on 16 vCPUs (AMD EPYC).", "Together these used 50 vCPU-minutes."]}}